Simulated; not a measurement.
{"formula": "Ta2TeSe2", "space_group": "C2/m", "property": "orbital make-up of the electronic states", "method": {"name": "r²SCAN+rVV10, with Löwdin's projections of the states", "program": "our DFT code", "known_error": "In our tests on 61 crystals, our DFT code and VASP agreed within 0.05 eV on a centre and 1 point on a share nine times in ten, but another choice of orbitals often changes a share by 10 to 60% of itself, and typically moves a centre by 0.1 eV, or by 0.3 for an early metal's d and 0.7 for a metal's p."}, "notes": ["Our DFT code projects the states on free atoms' orbitals, made orthogonal by Löwdin's method, and our own script averages over energy, so counts and shares are approximate.", "A shell's centre is the mean energy of the middle 80% of its filled states, over all its element's atoms, and its marks are the means around their 10% and 90% points. Its count includes its share of the bonds, so a formally empty shell has one too.", "Energies are from the Fermi level, and states are counted down to −17 eV. A shell may have gaps between its marks, so its centre is a mean and needn't be a level. Weight in a distant band can pull a mark far out, and the centre too.", "Densities of states are of both spins, and are converged to about 5%, except beside narrow peaks and in dips. Those at the Fermi level are averaged over about 0.1 eV, so beside a steep edge they take in its tail.", "The rest of the states lies in shells that aren't named, such as most elements' outer s, or in no orbital, as between the atoms. Most metals' empty p shells aren't projected on, so their neighbours' counts and shares take in part of that weight.", "These states are calculated without spin–orbit coupling, which would split Se 4p, Ta 5d and Te 5p."], "structure": {"cell": {"a": 13.998, "b": 3.323, "c": 11.705, "beta": 120.78}, "sites": [["Ta", "4i", 0.0794, 0, 0.1386], ["Ta", "4i", 0.2678, 0, 0.6147], ["Te", "4i", 0.0626, 0, 0.3667], ["Se", "4i", 0.2958, 0, 0.2706], ["Se", "4i", 0.4015, 0, 0.0307]], "relaxed_in": "r²SCAN+rVV10", "starting_structure": "a calculated one from the Open Quantum Materials Database"}, "values": {"filled_shells": {"Ta 5d": {"electrons_per_atom": 4.0, "centre_eV": -2.59, "lower_mark_eV": null, "upper_mark_eV": -0.6}, "Te 5s": {"electrons_per_atom": 1.8, "centre_eV": -11.81, "lower_mark_eV": -12.7, "upper_mark_eV": -6.6}, "Te 5p": {"electrons_per_atom": 4.1, "centre_eV": -3.68, "lower_mark_eV": -5.8, "upper_mark_eV": -1.4}, "Se 4p": {"electrons_per_atom": 4.4, "centre_eV": -3.44, "lower_mark_eV": -5.6, "upper_mark_eV": -1.5}}, "states_at_the_fermi_level_per_eV_per_atom": 0.39, "mean_states_per_eV_per_atom_in_ranges_from_the_fermi_level": {"−1.5 to 0 eV": 0.6, "−0.3 to 0 eV": 0.34, "0 to 0.3 eV": 0.55, "0 to 1.5 eV": 0.31}, "shares_at_the_fermi_level_percent": {"Ta 5d": 62, "Te 5p": 17, "Se 4p": 15, "Te 5s": 1, "the rest": 4}, "states_at_the_fermi_level_per_eV_per_atom_of_its_element": {"Ta 5d": 0.61, "Te 5s": 0.01, "Te 5p": 0.34, "Se 4p": 0.15}}, "ground_state": {"method": "r²SCAN+rVV10", "program": "our DFT code", "energy_above_hull_meV_per_atom": 41, "magnetic_order": "none"}, "notes_on_the_results": {"notes": ["Part of Ta 5d lies far down, among the s bands, which pull its lower mark down to −7.5 eV, so that isn't given as a value.", "Within 1.5 eV of the Fermi level the density of states, per eV and atom and averaged over about 0.1 eV, is highest (1.03) at −0.80 eV. It stays above half of that from −1.28 to −0.53 eV. Within 1.5 eV of the Fermi level it is lowest (0.009) at +0.65 eV."]}, "run_times": {"this_property": ["Our DFT code, r²SCAN+rVV10 single point with density of states (10 atoms, 11×11×11 k-mesh, 21×21×21 k-mesh for the density of states): 3.7 min on 16 vCPUs (AMD EPYC)."]}}